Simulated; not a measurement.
{"formula": "In2AlN3", "space_group": "Cmc2_1", "property": "point defect", "of": {"defect": "interstitial In"}, "method": {"name": "r²SCAN supercell at one k-point, searched from several starting structures in PBEsol, relaxed in VASP, given its energies by single points in our DFT code, corrected for its size, and set against HSE06's band edges", "program": "VASP 6.6.1 for the supercells' structures, with our DFT code for their energies, our DFT code for the band edges and the permittivity, and pydefect 0.10.1 for the correction", "known_error": "This sort of defect wasn't checked systematically, but donors' levels deeper than 0.1 eV were 0.4 eV from measured ones on average, and anion vacancies' 0.6 eV; formation energies were 0.5 eV off for Schottky and Frenkel pairs, nearly all in halides, and a like calculation of neutral oxygen vacancies was 0.8 eV off. All those tests but the oxygen vacancies' had VASP's energies for the supercells, and not our DFT code's. The cells weren't relaxed again in our DFT code, which would usually change the energies only slightly."}, "notes": ["Charges from +3 to +1 were calculated, in a supercell of 72 atoms whose images lie 10.2 Å apart. There, at one mean-value k-point, away from Γ, VASP relaxed eight defect structures with PBEsol, and then, with r²SCAN, the best at each charge that the defect held. A relaxation stops, often at its first step in the second functional, once it is predicted to gain under 4 meV more in the first or 8 meV in the second, and that gain is counted. One that runs out of steps may have up to 50 meV left. The size correction (after Kumagai and Oba) uses a static permittivity of 10.5 to 12.1 by axis.", "The remaining notes are on the crystal's structure and ground state.", "The gap in r²SCAN is typically 20 to 30% too narrow, by our tests."], "caution": "Some of these results are doubtful; see the notes after them.", "values": {"host_band_gap_eV": 2.06, "stable_charges": [3, 1], "further_charges_may_be_stable": true, "transition_levels": [{"charges": "+3/+1", "above_valence_band_eV": 1.88, "below_conduction_band_eV": 0.18}], "formation_energy_with_fermi_level_at_valence_band_top_eV": {"+3": 0.7, "+1": 4.47}, "formation_energy_with_fermi_level_in_mid_gap_eV": 3.79, "growth_for_these_energies": {"chemical_potentials_from_elements_at_0_K_eV": {"In": 0.0}, "in_equilibrium_with": ["the phases into which the crystal would decompose, in its place", "elemental In", "solid InN from the Materials Project"]}}, "structure": {"cell": {"a": 10.206, "b": 5.874, "c": 5.442}, "sites": [["In", "8b", 0.1619, 0.1736, 0], ["Al", "4a", 0, 0.341, 0.4976], ["N", "4a", 0, 0.3681, 0.1487], ["N", "8b", 0.1512, 0.1817, 0.601]], "relaxed_in": "r²SCAN", "starting_structure": "a calculated one from the Alexandria database"}, "ground_state": {"method": "r²SCAN", "program": "our DFT code", "energy_above_hull_meV_per_atom": 12, "magnetic_order": "none"}, "notes_on_the_results": {"notes": ["Aligned by the mean electrostatic potential, HSE06's valence-band top lies 0.55 eV below r²SCAN's, and its conduction-band bottom 0.13 eV above r²SCAN's, whose gap is 1.38 eV with the supercell's settings. Unless it is said below, a deep level stays put while those edges move, so its depth changes by that edge's shift.", "The formation energies and levels are from single points in our DFT code with r²SCAN, at the same k-point, on the structures that VASP relaxed: the perfect cell's and the defect's at charges of +3, +2 and +1. The elements' energies are our DFT code's too, as the chemical potentials are. The structures, the spins, the orbitals that decide which states count, the trapped electron's binding and the band masses are VASP's. So are r²SCAN's own gap and band edges above.", "The level (+3/+1) is where those two charges cross, but the charge +2 may be stable between them, since the search for a trapped electron found only one that has at most a quarter of its orbital on any one atom, and whose depth this method can't give. Such a carrier can still be a small polaron that one atom shares with its neighbours. By r²SCAN or r²SCAN+rVV10, with the self-interaction taken out, most that we examined had over two thirds of their orbital on seven atoms. The charge of +1 may not be stable at all, since the state at a charge of +2 may lie lower.", "At a charge of +3, it has 4 N at 2.09 to 2.32 Å, and one In atom has moved 0.9 Å away from it. At a charge of +1, it has 3 N at 2.12 to 2.43 Å and 1 In at 2.55 Å, and one In atom has moved 0.9 Å away from it.", "By these energies the crystal can't form from N₂ at 1000 K and 1 bar (−1.03 eV for N), so, of the growths that its competing phases allow, the one that needs the least of that gas is taken, whether or not it is the best. These energies put the crystal 12 meV per atom above its competing phases of other formulas, which is within the functional's error, so it is taken as level with them, which narrows the chemical potentials' range or fixes them.", "No run was made at a negative charge, since the search stops where PBEsol shows no level of the defect's own for more electrons, so such a state isn't ruled out.", "These further numbers aren't settled. A state at a charge of +2 isn't counted, since a carrier might trap itself more deeply. If it is counted, then by r²SCAN's own states, at +3, +2 and +1, the metastable (+3/+2) lies 0.02 eV below the conduction-band bottom. A carrier in a wide orbital is counted from its band edge there, and moves with it from r²SCAN to HSE06. The energy of an electron in a wide orbital depends on the cell. At its one k-point, the perfect crystal's lowest empty level lies 0.98 eV above the conduction-band bottom. At a charge of +2 the search for a trapped electron found one that is bound by 0.31 eV, but only 23% of it lies on its leading atom. The distortion that traps the electron costs 1.05 eV, so that its light would peak at 0.70 eV.", "No charge more negative than +1 was calculated. The defect may rearrange again to take more carriers, so which of those are stable isn't known.", "These numbers aren't settled, and are only for information. With the Fermi level at the valence-band top, the formation energy came out at 6.51 eV at a charge of 0. Counted from the valence-band top, the runs put the level (+1/0) at 2.04 eV.", "The size correction reaches 2.4 eV, so the energy at a charge of +3 is less sure. Only its likeliest places were calculated, so a lower one may have been missed. Only the nearest neighbours are listed, so longer bonds may be left out."]}, "run_times": {"this_property": ["Our DFT code, r²SCAN single point, 5 runs: from 8 s (12 atoms, 72 k-points) to 60 s (73 atoms, 1 k-point, spin-polarised, charged cell) on 4 vCPUs (Intel Xeon), summing to 3.0 min.", "Our DFT code, HSE06 single point with band energies (12 atoms, 90 k-points, bands at 1 k-point): 50 s on 16 vCPUs (AMD EPYC).", "Our DFT code, r²SCAN single point with band energies (12 atoms, 150 k-points, bands at 4 k-points): 12 s on 4 vCPUs (AMD EPYC).", "Our DFT code, r²SCAN DFPT Γ-point phonons, permittivity and Born charges with their ground state (12 atoms, 144 k-points, 576-point k-mesh for the density and further k-points of its own for the field's response): 8.1 min on 4 vCPUs (Intel Xeon 6975P-C).", "pydefect, finite-size charge corrections, 14 runs: 2 to 4 s each on 4 vCPUs, summing to 32 s.", "Its runs, timed or not, include those on the perfect crystal, and any on an element, but not those behind its hull of competing phases."]}}